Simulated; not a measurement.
{"formula": "SrZr4(AsO4)6", "space_group": "R-3", "property": "point defect", "of": {"defect": "Mo on As's site"}, "method": {"name": "r²SCAN supercell at one k-point, searched from several starting structures in PBEsol, corrected for its size, and set against HSE06's band edges", "program": "VASP 6.6.1, with our DFT code for the band edges and the permittivity, and pydefect 0.10.1 for the correction"}, "notes": ["Charges from +1 to −3 were calculated, in a supercell of 105 atoms whose images lie 9.6 Å apart. There, at one mean-value k-point, away from Γ, VASP relaxed 20 defect structures with PBEsol, and then, with r²SCAN, the best at each charge that the defect held. A relaxation stops, often at its first step in the second functional, once it is predicted to gain under 4 meV more in the first or 8 meV in the second, and that gain is counted. One that runs out of steps may have up to 50 meV left. The size correction (after Kumagai and Oba) uses a static permittivity of 9.4 to 12.5 by axis.", "Each charge's spin was chosen at a k-point that splits degenerate levels, and in PBEsol unless another came close there, so a higher one may be the true one. Only the nearest neighbours are listed, so longer bonds may be left out. HSE06 often makes so wide a gap too narrow, by a few tenths of an eV or, in the widest, by over 2 eV, so levels may lie further from one edge or both than is given, and one just inside the true gap may be missed. The edges' error also passes into the formation energies of charged states, and of those with a shallow or localised carrier.", "The remaining notes are on the crystal's structure and ground state.", "The gap in r²SCAN is typically 20 to 30% too narrow, by our tests."], "caution": "Some of these results are doubtful; see the notes after them.", "structure": {"cell": {"a": 8.992, "c": 24.056}, "sites": [["Sr", "3a", 0, 0, 0], ["Zr", "6c", 0, 0, 0.1469], ["Zr", "6c", 0, 0, 0.3561], ["As", "18f", 0.0073, 0.287, 0.7477], ["O", "18f", 0.0131, 0.1811, 0.0862], ["O", "18f", 0.0019, 0.8111, 0.192], ["O", "18f", 0.0727, 0.2191, 0.4016], ["O", "18f", 0.0805, 0.216, 0.696]], "relaxed_in": "r²SCAN", "starting_structure": "a calculated one from the Materials Project"}, "values": {"host_band_gap_eV": 6.4, "stable_charges": [1, -1], "further_charges_may_be_stable": true, "transition_levels": [{"charges": "+1/-1", "above_valence_band_eV": 4.03, "below_conduction_band_eV": 2.38}], "formation_energy_with_fermi_level_at_valence_band_top_eV": {"+1": -2.84, "0": 1.53, "-1": 5.21}, "formation_energy_with_fermi_level_in_mid_gap_eV": 0.36, "growth_for_these_energies": {"favours_the_defect": "most", "chemical_potentials_from_elements_at_0_K_eV": {"Mo": -3.95, "As": -0.99}, "in_equilibrium_with": ["solid Zr₂O(AsO₄)₂ (structure by analogy)", "solid As₂O₃ from the Materials Project", "solid Mo₉O₂₆ from the Materials Project", "solid SrMoO₄ from the Materials Project"]}, "capture_of_a_carrier": {"charge_before": -1, "captures": "hole", "zero_phonon_line_eV": 3.68, "relaxation_energy_eV": 2.04, "mean_phonon_energy_meV": 50, "huang_rhys_factor": null, "classical_barrier_to_nonradiative_capture_eV": 0.33, "emission_peak_if_radiative_eV": 1.64, "emission_width_at_300_K_eV": 0.87}}, "ground_state": {"method": "r²SCAN", "program": "our DFT code", "energy_above_hull_meV_per_atom": 0, "magnetic_order": "none"}, "notes_on_the_results": {"notes": ["Aligned by the mean electrostatic potential, HSE06's valence-band top lies 0.81 eV below r²SCAN's, and its conduction-band bottom 0.44 eV above r²SCAN's, whose gap is 5.15 eV with the supercell's settings. Unless it is said below, a deep level stays put while those edges move, so its depth changes by that edge's shift.", "The level (+1/−1) takes more than one electron at once (negative U), and there the charge 0 lies 0.35 eV higher.", "At a charge of +1, it has 4 O at 1.77 Å, where As had 4 O at 1.68 Å. At a charge of −1, it has 5 O at 1.78 to 1.91 Å, where As had 4 O at 1.68 Å, and lies 0.3 Å off the site, and one O atom has moved 1.4 Å towards the defect's site. At a charge of −3, it has 5 O at 1.75 to 1.95 Å, where As had 4 O at 1.68 Å, and 2 O atoms have moved 1.3 to 1.6 Å off their sites.", "At a charge of −1 the defect can capture a hole from the valence-band top, which frees 3.68 eV. The atoms then move, by 12.5 amu^½ Å in mass-weighted distance, and give 2.04 eV to phonons, so the emission peaks at 1.64 eV. Of that relaxation, 0.30 eV is the correction for the cell's size, mostly for the ions' polarisation beyond it. The motion and its forces are only those within the cell. By the forces that set off that motion, the phonons' mean energy is 50 meV, and so the Huang–Rhys factor is 41. That makes the band 0.75 eV wide at half its height in the cold, and 0.87 eV at 300 K. The two states' parabolas cross 0.33 eV up, which is the classical barrier to capture without light. Any error in HSE06's gap passes into these energies. This capture is at the level (0/−1), 3.68 eV above the valence-band top and 2.72 eV below the conduction-band bottom. That isn't among the levels above, since the state at a charge of 0 misses being stable by 0.35 eV where it comes nearest. In that state, with one unpaired electron and 80% of the atoms' spin on one Mo, it has 4 O at 1.81 to 1.85 Å, where As had 4 O at 1.68 Å. Stiff modes rule the phonons' mean energy, and far softer ones the atoms' motion, so that Huang–Rhys factor can't be trusted. This isn't the light of a transition within Mo's own d or f shells, which wasn't calculated. The hole is taken from its band's edge, though by this method it first traps itself in this crystal, by 1.08 eV, which would lower the zero-phonon line by as much. In our tests in GaN, this method's emission peaks were 0.15 to 0.9 eV too low.", "At a charge of −3 at least one starting structure didn't settle, or rearranged the whole cell, and is left out. Where Mo has a partly filled d or f shell, its levels are less sure, since r²SCAN misplaces such a shell.", "At a charge of −3, but for the move of the conduction-band bottom to HSE06's, electrons are bound hardly more deeply than in the perfect crystal, if at all, and may lie on the host. So that charge isn't counted. Whether a charge more negative than −1 is stable isn't known, since that turns on an energy that this method can't give.", "These numbers aren't settled, and are only for information. With the Fermi level at the valence-band top, the formation energy came out at 10.27 eV at a charge of −2 and 14.70 eV at −3. Counted from the valence-band top, the runs put the level (−1/−3) at 4.75 eV.", "O₂ is taken as no richer than at 1000 K and 1 bar, and all else is at 0 K. With the Fermi level less than 2.84 eV above the valence-band top, or less than 1.19 eV below the conduction-band bottom, its energy is below zero, so it would form until it had pushed the Fermi level back."], "on_the_method": {"known_error": "Twenty donors' levels were 0.15 eV from measured ones on average, but the seven deeper than 0.1 eV were 0.4 off and the worst 1.4; formation energies were 0.5 eV off for Schottky and Frenkel pairs, nearly all in halides, and a like calculation of neutral oxygen vacancies was 0.8 eV off."}}, "run_times": {"this_property": ["Our DFT code, r²SCAN single point (35 atoms, 16 k-points): 10 s on 4 vCPUs (AMD EPYC).", "Our DFT code, HSE06 single point with band energies (35 atoms, 16 k-points, bands at 2 k-points): 2.6 min on 16 vCPUs (AMD EPYC).", "Our DFT code, r²SCAN single point with band energies (35 atoms, 50 k-points, bands at 4 k-points): 12 s on 16 vCPUs (AMD EPYC).", "Our DFT code, r²SCAN DFPT Γ-point phonons, permittivity and Born charges with their ground state (35 atoms, 16 k-points, further k-points of its own for the field's response): 83 s on 16 vCPUs (AMD EPYC).", "pydefect, finite-size charge corrections, 23 runs: 2 to 4 s each on 4 vCPUs (AMD EPYC), summing to 64 s.", "Its runs, timed or not, include those on the perfect crystal, and any on an element, but not those behind its hull of competing phases."]}}